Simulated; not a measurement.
{"formula": "AgInW2O8", "space_group": "P2/c", "property": "vacancy", "of": {"defect": "In vacancy", "charge": 0}, "method": {"name": "r²SCAN supercell, relaxed in a fixed cell", "program": "dft", "known_error": "In 25 pure metals the vacancy's energy was 0.3 eV from the measured one on average and up to 1.1 eV off, and five vacancies other than O's in compounds with a gap were 0.2 to 1.1 eV too low; no alloy or metallic compound was checked, and of magnetic compounds only two oxides, whose O vacancies were 0.3 and 0.9 eV too high."}, "notes": ["It is in a supercell of 96 atoms that repeats every 11.6 Å.", "In the compound the chemical potential of In is at most its element's, and wherever it is lower, the vacancy costs less by as much.", "Only the neutral defect was calculated, though in a crystal with a gap a charged one may cost less.", "The values leave out spin–orbit coupling.", "The remaining notes are on the crystal's structure and ground state.", "r²SCAN puts Cu's and Ag's filled d levels too high, so such a compound's gap is typically 0.8 to 1.5 eV too narrow, and can close."], "caution": "Some of these results are doubtful; see the notes after them.", "structure": {"cell": {"a": 10.271, "b": 5.84, "c": 5.039, "beta": 90.84}, "sites": [["Ag", "2e", 0, 0.186, 0.25], ["In", "2f", 0.5, 0.1858, 0.25], ["W", "4g", 0.2597, 0.3223, 0.7549], ["O", "4g", 0.1476, 0.1319, 0.6197], ["O", "4g", 0.1714, 0.4051, 0.0622], ["O", "4g", 0.369, 0.3961, 0.4514], ["O", "4g", 0.3847, 0.1234, 0.8963]], "relaxed_in": "r²SCAN", "starting_structure": "a calculated one from the Materials Project"}, "values": {"formation_energy_with_its_atom_put_in_its_element_eV": 6.23, "the_same_with_no_atom_moved_eV": 8.48, "element_as": "tetragonal In (space group I4/mmm)", "change_of_net_moment_muB": null}, "ground_state": {"method": "r²SCAN", "program": "dft", "energy_above_hull_meV_per_atom": 0, "magnetic_order": "none"}, "notes_on_the_results": {"notes": ["In the unrelaxed cell, electrons or holes crowd the bands, for which our own rough estimate has taken 0.99 eV off. Without such corrections, relaxing gains 2.44 eV.", "Relaxing moves the nearest atoms: 6 O by 0.13 to 0.29 Å outwards.", "It has no moment in this cell, where both spins share an odd number of electrons equally, though a lone vacancy would have at least one unpaired. A state with 3.0 μB lies 0.26 eV lower in this cell. It was set aside, since it lies higher once each has its estimated correction for band filling. That estimate is rough for such a vacancy, so its moment is unsure. The crystal's gap in r²SCAN is 2.41 eV, and the vacancy leaves 3.0 holes in the valence band or near it. Electrons or holes crowd the band of so small a cell, and an estimate of that, 0.81 eV, has been taken off the energy. Even so, the vacancy's energy can lie 0.5 eV from a lone one's.", "Many real oxides, nitrides and halides trap a hole on one or two anions beside a cation's vacancy, and a functional without exact exchange tends to spread it. So such a vacancy's empty levels may lie much deeper in the gap, and nothing here shows that it is a shallow acceptor.", "One Ag lies 7.1 Å away, about as far as the supercell reaches, yet its bond to one O, which is 4.8 Å from the defect, goes from 2.41 to 2.20 Å. So the distortion may be that of the defect and its copies together, and a lone one's may differ. A learned potential (PET-OMat) gave DFT its first guess, and found no other low minimum by pushing the atoms around this vacancy. Seven further starting structures for DFT had a new bond between two of the vacancy's anions, or one anion moved into the empty site. Those gave no clearly lower form. Also relaxed: the same site from a starting structure with an anion in the empty site, 1.72 eV higher (its largest move is O's 0.96 Å and its shortest new contact is O–O at 1.44 Å); the same site from a starting structure with bonded anions, 2.14 eV higher (its largest move is O's 1.46 Å and its shortest new contact is O–O at 1.45 Å); the same site from a starting structure with bonded anions, 2.41 eV higher (its largest move is O's 0.73 Å and its shortest new contact is O–O at 1.45 Å); the same site from a starting structure with bonded anions, 3.00 eV higher."]}, "run_times": {"this_property": ["The learned potential PET-OMat, relaxations of a supercell with a vacancy (95 atoms, 1 defect position): 2.1 min on 16 vCPUs (AMD EPYC).", "r²SCAN relaxation in a fixed cell, 17 runs (4 k-points): from 29 s (96 atoms, 6 steps) to 1.9 min (95 atoms, 18 steps) on 16 vCPUs (AMD EPYC), summing to 20 min.", "r²SCAN single point, 18 runs (95 atoms): from 17 s (4 k-points) to 62 s (16 k-points) on 16 vCPUs (AMD EPYC), summing to 13 min.", "r²SCAN single point, 2 runs (24 atoms): 10 s (16 k-points) and 17 s (64 k-points) on 4 vCPUs (AMD EPYC).", "Together these used 9.5 vCPU-hours.", "Its runs, timed or not, include those on the perfect crystal, but not any shared ones behind its element's energy."]}}